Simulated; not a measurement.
{"film": "Ru", "face": "Ru(0001)", "precursor": "Ru(C6H6)(tmm)", "co_reactants": ["O2"], "abbreviations": {"tmm": "trimethylenemethane, C4H6", "C6H6": "benzene, C6H6"}, "about": "A calculated cycle of thermal atomic layer deposition (ALD), in growth on one face of the film itself, so it says nothing of nucleation on another material. Its values are calculated, and use a measurement only where they say so. The precursor and the process may never have been tried, and volatility wasn't calculated. * marks an adsorbed species, (g) a gas and (s) a solid. Formulas show which atoms are joined, and no multiple bonds.", "caveat": "In rev-vdW-DF2's tests of this slab with Cl, CO and an adatom, a finer k-mesh than the energies' moved an energy of adsorption by up to 0.01 eV (0.5%), a wider cell (where the site was the same) by 0.01 eV (0.6%), and more held layers by 0.07 eV (3.3%), where the percentages are of those energies' mean size.", "series": ["Thermal ALD on Ru(0001) with O2, in which the metal's precursor changes", "Thermal ALD on Ru(0001) from Ru(C6H6)(tmm), in which the co-reactant changes", "Thermal ALD from Ru(C6H6)(tmm) and O2, in which the film or its face changes"], "conditions": "Ru(C6H6)(tmm) at 10 Pa for 2 s, then O2 at 100 Pa for 10 s, each followed by 5 s in vacuum.", "method": {"slab": "The slab was cut from the crystal at rev-vdW-DF2's lattice (a = 2.711, c = 4.276 Å), and is 6.4 Å thick, with its lowest 50% of atoms held.", "dft": "Plane-wave PAW DFT in our DFT code. Each adsorbed fragment and each step was calculated alone on a slab about 11 to 14 Å wide. Learned potentials proposed poses and paths, and rev-vdW-DF2 gave the structures and the adsorbates' harmonic vibrations. r²SCAN+rVV10, optB88-vdW and RPBE are single points on those. optB88-vdW is close kin to rev-vdW-DF2, so their agreement shows little. RPBE has no dispersion, and can leave a molecule unbound on those structures, which acts as a false barrier to its landing, so its kinetics means little for bulky precursors.", "network": "The steps were listed by rule: the loss of each ligand, the scissions of small fragments, chosen transfers of H and of ligands, and the ways to volatile products. A step outside that list may be faster. A metal complex or silane that any of our cycles doses is taken only in the pose in which it lands, even where a step makes it on the face. Some have a form that is lower by 0.2 to about 2 eV, so such a step can be far too slow. A larger ligand breaks down only by the one or two routes that a rough search with the learned potential PET-MAD found easiest, and takes H in one order. That choice matters: for one Ru precursor, adding other cycles' carbon fragments cut the growth 7 to 600 times, and the precursor's own deposition thousands of times.", "rates": "Harmonic transition-state theory, on the adsorbates' own modes less a saddle's lowest, with those under 50 cm⁻¹ raised to that, and ideal gases with their full entropy. There's no tunnelling, and equivalent paths count once. Diffusion and a molecule's landing in its adsorbed state are assumed to have no barrier. An atom joins or leaves a solid, with no barrier, as a bare adatom. On a flat face a lone one usually lies well above the solid, so the last ligand may leave more easily at a real step or island. A metal atom can also do so with one of the face's O, as at a kink, and in a further run with one halogen. Either can give etching, which may or may not be real. Where DFT's layers of a compound film's own elements, or of Al or Zn, gather into islands, atoms also pass straight between those and the solids, which can speed etching as well as growth, though a step's values are a lone adatom's. Other atoms first have to leave theirs.", "simulation": "Our own mean-field rate equations, with 15 sites a nm² and nothing fitted to measurements, ran from the clean face for up to 100 cycles. Residues can go on building up for thousands, so even a growth that isn't marked as still changing may later fall, or stop. By-products never return, one with a metal, Si or B but no C or H leaves no faster than its vapour pressure in that functional allows (where it isn't also a reactant, and the calculated solids and 100 Pa of O2 can make it up; RPBE's is often many powers of ten above the others', and can give false etching), and the face keeps its structure. In a cycle, residues stay on top and block the face, and a solid that their chemical potentials favour is only noted. The precursor was also run by itself, on the steps that all its cycles on this face share, and once more with its metal's carbides, nitrides, oxides and phosphides free to grow and one atomic layer of the film within reach. Any carbon of its own can also become graphite, with no barrier, in a third such run, and in no other. In those three its own O, and its N except on a nitride, are crowded as its other fragments are. No other solid has a surface of its own, so the model can miss the growth of an oxide that ends a real window. The cycles ended sooner only where they repeated exactly, or were very slow to integrate. Any others are marked as still changing if their deposit varied by over 5% plus 0.005 atoms a nm² in the last 30, unless they swing. A swing's mean can depend on the time steps. Bare foreign adatoms that are under 1e-20 a site name no solid, unless the face also holds islands of them, or bare carbon chains.", "crowding": "A fragment's binding weakens as in DFT's layers of it, or of one with the same two or more atoms other than H, and steeply beyond the densest, which a small cell can make too sharp for a large ligand. Any other, and NH3, is raised by the layer's spreading pressure times its van der Waals footprint, and if it's volatile by at most its binding. Any attraction in DFT's layers is left out, unless single atoms gather into islands. A gas with a calculated vapour pressure counts as volatile above 1e-4 Pa, a sharp switch that can itself start or stop the growth. Only this cycle's own layers lend their curves, so another cycle on this face may crowd the same fragment differently. A molecule that may lie on top of the layer takes almost no room, so one that evaporates slowly can pile up past a layer. A metal complex's saddle is raised as its reactants are, and any other by the mean of its two sides. There are no hydrogen bonds between unlike species, so NH3 and H2O are hindered too much. In 5678 of our rev-vdW-DF2 calculations of a fragment or a saddle in a layer of another, made after this rule was chosen, the mean rise was 0.52 eV, and 0.80 eV by this rule, whose mean error was 0.50 eV (77% of the rises' mean size). 40% of those layers were of O, CO, Cl or F, and 75% on pure metals. A full layer can jam, since a step's products need their whole size in it, which can give a false lack of growth. Growth can be very sensitive to those sizes: making one residue 7% smaller cut one cycle's a hundredfold, and giving fragments that differ only in H their own sizes, in place of one, moved some onsets by over 200 K, in several functionals alike. The model also assumes that H crowds only H, that bare metal atoms crowd only each other, that a co-reactant's own O, N, halogen, Si, B, Al or Zn species crowd only each other (but for O beside a halide or oxide precursor), and that all the rest crowd each other. In DFT's layers those groups do crowd each other. The assumption stands in for a real layer's defects and for reactions on top of it, so the groups' amounts can add up to more than a real face holds. One further run has a single group. Where a layer was calculated in two cells, and its lone fragment binds more strongly in the wider one than in the narrower, that gain is left out, as is any smaller repulsion."}, "checks_against_measurements": ["This model missed our pass mark against published processes (70% of each outcome right, and temperatures within 50 K, better than guessing their median and 75% in order). So did an earlier version, whose cases guided its changes. It ran at its own doses, on flat faces, and is fitted to no case, but wasn't built blind to any. Growth counted, self-limited or not, at any temperature that the paper tried, unless one foreign solid stayed favoured. The figures are rev-vdW-DF2's. Its new cases are too few for a pass. Of 6 processes that grew the metal, it grew it in 3, but all of those are just old cases with one more dose. In 6 that grew an oxide or a nitride, it grew no metal, but nothing else either. For 7 precursors, its temperatures of decomposition were a mean 219 K from the published ones (42% of the absolute temperature; +162 K with its sign), or 120 K (23%; +40 K) if their carbon can become graphite, against 85 K for guessing their median. Many of the published ones are only upper bounds, and one is disputed. On the old cases, which are no test of the changes, it grew the metal in 19 of the 24 that did (RPBE in 4, and rev-vdW-DF2 in 2 if every adsorbate crowds every other), and wrongly in 3 of the 11 that didn't. It was off by 78 K (16%; +58 K) in 18 lowest reported temperatures of growth, against 47 K for guessing, and by 267 K (50%; +255 K) in 8 of decomposition, or 126 K (24%; +37 K) with graphite, against 86 K. Temperatures outside 50 to 650 °C count as those ends, and without graphite 9 of the 15 precursors didn't decompose below 650 °C. Most of the processes that grew the metal burn the ligands of Ru, Rh or Ir, and none confirms the model's growth from a chloride, or of a silicide or an aluminide.", "Against the tabulated enthalpies of 26 whole reactions of 12 precursors (halides, carbonyls and RuO₄), for each molecule of precursor, the mean absolute error was 1.57 eV (47% of the mean size) in rev-vdW-DF2, 1.59 (47%) in r²SCAN+rVV10, 1.94 (57%) in optB88-vdW and 1.76 (52%) in RPBE. Every one was too far uphill in every method, so the methods' spread doesn't show this error. VASP repeated three of them in all but RPBE, and was a further 0.05 to 0.36 eV uphill (2% to 13% of the error). In rev-vdW-DF2, 93 differences between them of over 0.3 eV (5.1 on average) were 15% off, and 95% had the right sign. So rev-vdW-DF2 missed our pass mark (0.5 eV and 15%). For 3 that burn two precursors' ligands, the mean absolute error was 5.53 eV (8.9% of the mean size) in rev-vdW-DF2, 4.46 (7.1%) in r²SCAN+rVV10, 5.67 (9.1%) in optB88-vdW and 4.88 (7.8%) in RPBE. So rev-vdW-DF2 missed our pass mark (the same).", "Against 15 barriers of small molecules on Ru, Rh, Ir and NiAl, derived from measurements (three are those of functionals that match molecular beams, one of them RPBE), the mean absolute error was 0.41 eV (46% of the mean size) in rev-vdW-DF2, 0.50 (55%) in r²SCAN+rVV10, 0.35 (39%) in optB88-vdW and 0.16 (18%) in RPBE. On average rev-vdW-DF2 put the 7 from the gas 0.56 eV (77%) too low, the 5 splittings on the surface 0.29 eV (31%) too low and the 3 recombinations 0.28 eV (22%) too high. In rev-vdW-DF2, 29 differences between them of over 0.2 eV (0.87 on average) were 58% off, and 86% had the right sign. So rev-vdW-DF2 missed our pass mark (0.2 eV and 25%, with differences under 50% off and 85% right in sign). RPBE met it. Trends between faces are barely tested. No measured case had a halogen, a precursor or a large ligand, or was on Mo or a silicide.", "Against 9 binding energies of H, O and small molecules on Ru, Rh and Ir, derived from measurements, the mean absolute error was 0.33 eV (29% of the mean size) in rev-vdW-DF2, 0.49 (43%) in r²SCAN+rVV10, 0.33 (29%) in optB88-vdW and 0.29 (25%) in RPBE. In rev-vdW-DF2, all of them were too strong. RPBE's error is mostly that of NH₃ and two alkanes, which it binds too weakly or not at all. In rev-vdW-DF2, 7 differences between them of over 0.2 eV (0.61 on average) were 25% off, and 100% had the right sign. So rev-vdW-DF2 missed our pass mark (0.2 eV and 25%, with differences under 50% off and 85% right in sign). Trends between faces are barely tested. No measured case had a halogen, a precursor or a large ligand, or was on Mo or a compound."], "this_network": {"fragments": 106, "steps": {"with a saddle": 174, "with no saddle on their lowest proposed path": 3, "with an estimated top": 4}, "layers": 12}, "how_steps_are_given": "Each functional's list is the reaction energy and the barrier (electronic, in eV), and log10 of the rate constant per second at 200, 300 and 400 °C. All are for the bare face, and count from reactants that lie apart, so crowding changes them. A rate is the constant times each reactant's coverage, and a landing's is for one site at its dose's pressure. The bonds and the prefactor are rev-vdW-DF2's, and the prefactor goes with the electronic barrier at 300 °C. The lists of fastest steps rank only scissions, chosen transfers and desorption, and not additions or most other reverse steps, which may be faster.", "cycle": {"simulation": "rev-vdW-DF2's at 325 °C", "outcome": "self-limited growth", "its last cycle's balance for each Ru atom, to two figures, without traces but with side reactions, which an endless supply of gas can make huge": "Ru(C6H6)(tmm)(g) + 4.2 O2(g) → Ru(s) + 0.96 C6H6(g) + 4.1 CO2(g) + 0.14 CO(g) + 3 H2(g) + 0.12 H2O(g)", "route": "One closed route along that cycle's net flows, for one unit of Ru. Others run beside it, so its net reaction needn't be the balance.", "net": {"reaction": "Ru(C6H6)(tmm)(g) + 4 O2(g) → Ru(s) + C6H6(g) + 4 CO2(g) + 3 H2(g)", "electronic energy, and free energy at 200, 300 and 400 °C with each gas at 1 bar, in eV": {"rev-vdW-DF2": [-17.36, -19.43, -19.77, -20.13], "r²SCAN+rVV10": [-16.93, -19.0, -19.34, -19.69], "optB88-vdW": [-17.52, -19.59, -19.93, -20.29], "RPBE": [-17.21, -19.27, -19.62, -19.97]}, "agreement": "The functionals agree on the sign at 300 °C, where they differ by up to 0.59 eV, or 3% of its mean size.", "by_other_methods": {"about": "Enthalpy at 298 K, partly from measurement. The gases and the solid's free atoms are in each method, in Gaussians, with rev-vdW-DF2's vibrations. The atoms condense by their elements' measured enthalpies of sublimation (CRC Handbook, 2000), and a compound forms from its elements in rev-vdW-DF2. It has no spin–orbit coupling, whose lowering of a heavy atom would put deposition further downhill. No rate or simulation uses it. Against the tabulated enthalpies of 12 reductions of gaseous halides and oxides by H₂, the mean absolute error was 0.46 eV (20% of the mean size) in ωB97M-V, 0.55 (23%) in ωB97M(2) and 0.35 (15%) in CCSD(T). So ωB97M-V missed our pass mark (0.5 eV and 15%). On the 26 reactions by which the slabs' methods were checked, the mean absolute error was 0.72 eV (21% of the mean size) in ωB97M-V, 0.85 (25%) in ωB97M(2) and 0.32 (9.4%) in CCSD(T). On the 3 that burn ligands, the mean absolute error was 1.68 eV (2.7% of the mean size) in ωB97M-V, 1.68 (2.7%) in ωB97M(2) and 0.32 (2.1%) in CCSD(T) (on the 1 that gave a value). No scored case had Rh or Ir.", "enthalpy_at_25_°C_eV": {"CCSD(T)": -18.22, "ωB97M-V": -18.55, "ωB97M(2)": -17.74}}}, "doses": [{"dose": "Ru(C6H6)(tmm)", "sum": "Ru(C6H6)(tmm)(g) → Ru(s) + C6H6(g) + 1/2 CHCCHCC* + 1/2 CCHC* + 9/4 H2(g)", "steps": [{"step": "Ru(C6H6)(tmm)(g) → Ru(C6H6)(tmm)*", "rev-vdW-DF2": [-1.74, 0.0, 3.7, 3.7, 3.6], "r²SCAN+rVV10": [-2.09, 0.0, 3.7, 3.7, 3.6], "optB88-vdW": [-1.64, 0.0, 3.7, 3.7, 3.6], "RPBE": [0.19, 0.19, -2.0, -1.5, -1.1]}, {"step": "Ru(C6H6)(tmm)* → Ru(CH2C(CH)CH2)(C6H6)* + H*", "rev-vdW-DF2": [-2.59, 0.62, 7.4, 8.3, 8.9], "r²SCAN+rVV10": [-2.74, 0.66, 7.0, 7.9, 8.6], "optB88-vdW": [-2.54, 0.66, 7.0, 7.9, 8.6], "RPBE": [-2.11, 0.4, 9.7, 10.2, 10.5], "bonds_at_the_saddle": "C–H 1.51 Å", "log10_prefactor": 13.7}, {"step": "Ru(CH2C(CH)CH2)(C6H6)* → Ru(C6H6)* + CH2C(CH)CH2*", "rev-vdW-DF2": [0.04, 0.33, 9.6, 10.2, 10.6], "r²SCAN+rVV10": [-0.04, 0.32, 9.6, 10.2, 10.6], "optB88-vdW": [0.05, 0.33, 9.6, 10.2, 10.6], "RPBE": [-0.12, 0.29, 10.0, 10.5, 10.9], "bonds_at_the_saddle": "Ru–C 2.75 Å", "log10_prefactor": 13.1}, {"step": "Ru(C6H6)* → Ru* + C6H6*", "note": "Its top is the highest of several saddles.", "rev-vdW-DF2": [-0.42, 0.63, 5.4, 6.4, 7.1], "r²SCAN+rVV10": [-0.5, 0.64, 5.3, 6.4, 7.1], "optB88-vdW": [-0.25, 0.75, 4.1, 5.3, 6.2], "RPBE": [0.34, 1.38, -2.7, -0.2, 1.5], "bonds_at_the_saddle": "Ru–C 2.63 Å", "log10_prefactor": 11.9}, {"step": "C6H6* → C6H6(g)", "rev-vdW-DF2": [2.45, 2.45, -9.6, -5.1, -1.9], "r²SCAN+rVV10": [2.83, 2.83, -13.7, -8.5, -4.8], "optB88-vdW": [2.2, 2.2, -7.0, -2.9, -0.1], "RPBE": [0.64, 0.64, 9.6, 10.8, 11.6], "log10_prefactor": 16.4}, {"step": "CH2C(CH)CH2* → CH2C(C)CH2* + H*", "rev-vdW-DF2": [-0.33, 0.27, 11.1, 11.5, 11.8], "r²SCAN+rVV10": [-0.38, 0.26, 11.2, 11.6, 11.8], "optB88-vdW": [-0.29, 0.3, 10.7, 11.2, 11.5], "RPBE": [-0.29, 0.3, 10.7, 11.2, 11.5], "bonds_at_the_saddle": "C–H 1.59 Å", "log10_prefactor": 13.8}, {"step": "CH2C(C)CH2* → CH2C(C)CH* + H*", "rev-vdW-DF2": [0.1, 0.64, 7.6, 8.6, 9.3], "r²SCAN+rVV10": [0.06, 0.63, 7.7, 8.7, 9.4], "optB88-vdW": [0.21, 0.74, 6.5, 7.7, 8.5], "RPBE": [0.19, 0.72, 6.8, 7.9, 8.7], "bonds_at_the_saddle": "C–H 1.65 Å", "log10_prefactor": 14.2}, {"step": "CH2C(C)CH* → CH2C(C)C* + H*", "rev-vdW-DF2": [0.2, 0.74, 6.7, 7.8, 8.6], "r²SCAN+rVV10": [0.14, 0.72, 6.9, 8.0, 8.8], "optB88-vdW": [0.31, 0.85, 5.5, 6.8, 7.8], "RPBE": [0.33, 0.88, 5.2, 6.6, 7.6], "bonds_at_the_saddle": "C–H 1.65 Å", "log10_prefactor": 14.3}, {"step": "CH2C(C)C* → CH2CC* + C*", "rev-vdW-DF2": [-0.64, 0.5, 8.3, 9.3, 9.9], "r²SCAN+rVV10": [-0.77, 0.55, 7.8, 8.8, 9.5], "optB88-vdW": [-0.68, 0.42, 9.2, 10.0, 10.5], "RPBE": [-0.7, 0.29, 10.6, 11.1, 11.5], "bonds_at_the_saddle": "C–C 1.89 Å", "log10_prefactor": 13.7}, {"step": "CH2CC* → CHCC* + H*", "rev-vdW-DF2": [-0.01, 0.69, 6.7, 7.8, 8.6], "r²SCAN+rVV10": [-0.09, 0.67, 7.0, 8.0, 8.8], "optB88-vdW": [0.07, 0.77, 5.9, 7.1, 8.0], "RPBE": [0.12, 0.8, 5.5, 6.8, 7.8], "bonds_at_the_saddle": "C–H 1.55 Å", "log10_prefactor": 13.9}, {"step": "CHCC* → C2* + CH*", "times": "1/2", "rev-vdW-DF2": [-0.22, 1.0, 2.4, 4.2, 5.4], "r²SCAN+rVV10": [-0.32, 1.02, 2.2, 4.0, 5.3], "optB88-vdW": [-0.2, 1.01, 2.3, 4.1, 5.4], "RPBE": [-0.18, 1.01, 2.3, 4.1, 5.4], "bonds_at_the_saddle": "C–C 2.40 Å", "log10_prefactor": 13.0}, {"step": "CHCC* + C* → CCHCC*", "times": "1/2", "rev-vdW-DF2": [0.09, 1.17, 0.6, 2.7, 4.3], "r²SCAN+rVV10": [0.23, 1.35, -1.3, 1.2, 3.0], "optB88-vdW": [0.09, 1.16, 0.7, 2.8, 4.3], "RPBE": [0.04, 1.15, 0.9, 3.0, 4.5], "bonds_at_the_saddle": "C–C 2.04 Å", "log10_prefactor": 13.0}, {"step": "CCHCC* + CH* → CHCCHCC*", "times": "1/2", "rev-vdW-DF2": [-0.07, 1.15, 0.9, 3.0, 4.5], "r²SCAN+rVV10": [0.01, 1.26, -0.2, 2.1, 3.7], "optB88-vdW": [-0.07, 1.18, 0.6, 2.8, 4.3], "RPBE": [-0.09, 1.15, 0.9, 3.1, 4.6], "bonds_at_the_saddle": "C–C 2.03 Å", "log10_prefactor": 13.2}, {"step": "C2* + H* → CHC*", "times": "1/2", "rev-vdW-DF2": [-0.48, 0.82, 4.7, 6.3, 7.4], "r²SCAN+rVV10": [-0.42, 0.89, 4.1, 5.7, 6.9], "optB88-vdW": [-0.52, 0.83, 4.7, 6.3, 7.3], "RPBE": [-0.55, 0.82, 4.8, 6.3, 7.4], "bonds_at_the_saddle": "C–H 1.60 Å", "log10_prefactor": 13.5}, {"step": "CHC* + C* → CCHC*", "times": "1/2", "rev-vdW-DF2": [0.33, 1.23, 0.0, 2.3, 3.9], "r²SCAN+rVV10": [0.47, 1.34, -1.1, 1.4, 3.1], "optB88-vdW": [0.3, 1.25, -0.1, 2.2, 3.8], "RPBE": [0.27, 1.23, 0.1, 2.3, 3.9], "bonds_at_the_saddle": "C–C 1.90 Å", "log10_prefactor": 13.1}, {"step": "2 H* → H2*, with no saddle by assumption", "times": "9/4", "note": "Many starts of H2* fell apart as they relaxed on the learned potential PET-MAD, so the simulation lets it split and rejoin with no saddle, beside any path that has one. DFT didn't test that.", "reaction_energy_eV": {"r²SCAN+rVV10": 0.77, "optB88-vdW": 0.67, "RPBE": 0.66}}, {"step": "H2* → H2(g)", "times": "9/4", "rev-vdW-DF2": [0.52, 0.52, 9.1, 9.9, 10.5], "r²SCAN+rVV10": [0.69, 0.69, 7.3, 8.5, 9.3], "optB88-vdW": [0.44, 0.44, 9.9, 10.6, 11.1], "RPBE": [0.28, 0.28, 11.6, 12.0, 12.3], "log10_prefactor": 14.5}, {"step": "Ru* → Ru(s)", "reaction_energy_eV": {"rev-vdW-DF2": -1.34, "r²SCAN+rVV10": -1.37, "optB88-vdW": -1.26, "RPBE": -1.24}}]}, {"dose": "O2", "sum": "1/2 CHCCHCC* + 1/2 CCHC* + 4 O2(g) → 4 CO2(g) + 3/4 H2(g)", "steps": [{"step": "CHCCHCC* → CCHCC* + CH*", "times": "1/2", "rev-vdW-DF2": [0.07, 1.22, 0.9, 3.1, 4.7], "r²SCAN+rVV10": [-0.01, 1.25, 0.6, 2.8, 4.4], "optB88-vdW": [0.07, 1.25, 0.6, 2.9, 4.4], "RPBE": [0.09, 1.24, 0.7, 2.9, 4.5], "bonds_at_the_saddle": "C–C 2.03 Å", "log10_prefactor": 13.8}, {"step": "CCHCC* → CHCC* + C*", "times": "1/2", "rev-vdW-DF2": [-0.09, 1.08, 2.1, 4.0, 5.4], "r²SCAN+rVV10": [-0.23, 1.12, 1.7, 3.7, 5.1], "optB88-vdW": [-0.09, 1.08, 2.1, 4.1, 5.4], "RPBE": [-0.04, 1.1, 1.9, 3.8, 5.2], "bonds_at_the_saddle": "C–C 2.04 Å", "log10_prefactor": 13.5}, {"step": "CCHC* → CHC* + C*", "times": "1/2", "rev-vdW-DF2": [-0.33, 0.91, 4.3, 5.9, 7.1], "r²SCAN+rVV10": [-0.47, 0.86, 4.7, 6.3, 7.4], "optB88-vdW": [-0.3, 0.95, 3.9, 5.6, 6.8], "RPBE": [-0.27, 0.96, 3.7, 5.5, 6.7], "bonds_at_the_saddle": "C–C 1.90 Å", "log10_prefactor": 13.9}, {"step": "CHCC* → C2* + CH*", "times": "1/2", "values": "as above"}, {"step": "O2(g) → O2*", "times": "4", "rev-vdW-DF2": [-1.0, 0.0, 5.2, 5.1, 5.1], "r²SCAN+rVV10": [-0.82, 0.0, 5.2, 5.1, 5.1], "optB88-vdW": [-1.02, 0.0, 5.2, 5.1, 5.1], "RPBE": [-0.36, 0.0, 5.2, 5.0, 4.7]}, {"step": "O2* → 2 O*, with no saddle by assumption", "times": "4", "note": "Many starts of O2* fell apart as they relaxed on the learned potential PET-MAD, so the simulation lets it split and rejoin with no saddle, beside any path that has one. DFT didn't test that.", "reaction_energy_eV": {"rev-vdW-DF2": -5.12, "r²SCAN+rVV10": -5.59, "optB88-vdW": -5.11, "RPBE": -4.73}}, {"step": "CHC* + O* → CHCO*", "rev-vdW-DF2": [0.84, 2.14, -9.6, -5.6, -2.8], "r²SCAN+rVV10": [0.98, 2.37, -12.0, -7.6, -4.5], "optB88-vdW": [0.85, 2.1, -9.2, -5.3, -2.5], "RPBE": [0.65, 2.05, -8.7, -4.9, -2.2], "bonds_at_the_saddle": "C–O 1.81 Å", "log10_prefactor": 13.2}, {"step": "CHCO* → CO* + CH*", "rev-vdW-DF2": [-0.89, 0.36, 10.0, 10.6, 11.1], "r²SCAN+rVV10": [-0.95, 0.43, 9.3, 10.1, 10.6], "optB88-vdW": [-0.99, 0.34, 10.2, 10.8, 11.3], "RPBE": [-1.11, 0.26, 11.1, 11.5, 11.9], "bonds_at_the_saddle": "C–C 1.74 Å", "log10_prefactor": 13.8}, {"step": "CH* → C* + H*", "times": "2", "rev-vdW-DF2": [0.05, 0.84, 5.2, 6.6, 7.6], "r²SCAN+rVV10": [-0.04, 0.82, 5.4, 6.8, 7.8], "optB88-vdW": [0.11, 0.9, 4.6, 6.1, 7.2], "RPBE": [0.12, 0.9, 4.7, 6.2, 7.2], "bonds_at_the_saddle": "C–H 1.62 Å", "log10_prefactor": 14.1}, {"step": "C2* + H* → CHC*", "times": "1/2", "values": "as above"}, {"step": "C* + O* → CO*", "times": "3", "rev-vdW-DF2": [0.25, 2.28, -10.4, -6.1, -3.2], "r²SCAN+rVV10": [0.44, 2.51, -12.7, -8.1, -4.8], "optB88-vdW": [0.18, 2.3, -10.6, -6.3, -3.3], "RPBE": [-0.21, 2.21, -9.6, -5.5, -2.6], "bonds_at_the_saddle": "C–O 1.77 Å", "log10_prefactor": 13.9}, {"step": "CO* + O* → CO2*", "times": "4", "rev-vdW-DF2": [1.39, 1.67, -4.9, -1.8, 0.4], "r²SCAN+rVV10": [1.45, 1.85, -6.7, -3.3, -0.9], "optB88-vdW": [1.46, 1.68, -5.0, -1.9, 0.3], "RPBE": [1.5, 1.68, -4.9, -1.8, 0.3], "bonds_at_the_saddle": "O–C 1.69 Å", "log10_prefactor": 12.9}, {"step": "CO2* → CO2(g)", "times": "4", "rev-vdW-DF2": [0.5, 0.5, 10.9, 11.8, 12.4], "r²SCAN+rVV10": [0.74, 0.74, 8.3, 9.7, 10.6], "optB88-vdW": [0.45, 0.45, 11.4, 12.2, 12.8], "RPBE": [-0.37, 0.0, 13.0, 13.1, 13.1], "log10_prefactor": 16.2}, {"step": "2 H* → H2*, with no saddle by assumption", "times": "3/4", "values": "as above"}, {"step": "H2* → H2(g)", "times": "3/4", "values": "as above"}]}]}, "competing_reactions": {"fastest_steps_of_each_reactant_and_ligand": {"Ru(C6H6)(tmm)*": [{"step": "Ru(C6H6)(tmm)* → Ru(CH2C(CH)CH2)(C6H6)* + H*", "values": "as above"}, {"step": "Ru(C6H6)(tmm)* → Ru(cyclo[CCHCHCHCHCH])(tmm)* + H*", "rev-vdW-DF2": [-3.18, 0.7, 6.6, 7.6, 8.3], "r²SCAN+rVV10": [-3.56, 0.69, 6.6, 7.7, 8.4], "optB88-vdW": [-2.86, 0.78, 5.7, 6.9, 7.7], "RPBE": [-1.95, 0.75, 6.0, 7.2, 8.0], "bonds_at_the_saddle": "C–H 1.60 Å", "log10_prefactor": 13.7}, {"step": "Ru(C6H6)(tmm)* + O* → Ru(C6H6)* + CH2C(CH2)CH2O*", "note": "Its top isn't a converged saddle, but is held where a learned potential's was.", "rev-vdW-DF2": [-1.55, 5.1, 6.3, 7.1], "r²SCAN+rVV10": [-1.64, 0.79, 4.2, 5.6, 6.6], "optB88-vdW": [-1.51, 0.65, 5.7, 6.8, 7.6], "RPBE": [-1.25, 0.41, 8.3, 8.9, 9.4], "log10_prefactor": 12.5}, {"step": "Ru(C6H6)(tmm)* → Ru(C6H6)(tmm)(g)", "rev-vdW-DF2": [1.74, 1.74, -1.8, 1.4, 3.5], "r²SCAN+rVV10": [2.09, 2.09, -5.6, -1.8, 0.9], "optB88-vdW": [1.64, 1.64, -0.8, 2.2, 4.3], "RPBE": [-0.19, 0.0, 13.0, 13.1, 13.1], "log10_prefactor": 16.6}], "O2*": [{"step": "O2* → 2 O*", "note": "Its lowest proposed path had no saddle. Any further barrier is the height of a pose on that path over the lowest one.", "rev-vdW-DF2": [-5.12, 0.0, 13.0, 13.1, 13.1], "r²SCAN+rVV10": [-5.59, 0.0, 13.0, 13.1, 13.1], "optB88-vdW": [-5.11, 0.0, 13.0, 13.1, 13.1], "RPBE": [-4.73, 0.0, 13.0, 13.1, 13.1], "log10_prefactor": 13.1}, {"step": "O2* → O2(g)", "rev-vdW-DF2": [1.0, 1.0, 5.8, 7.5, 8.7], "r²SCAN+rVV10": [0.82, 0.82, 7.7, 9.1, 10.1], "optB88-vdW": [1.02, 1.02, 5.5, 7.3, 8.5], "RPBE": [0.36, 0.36, 12.6, 13.1, 13.1], "log10_prefactor": 16.3}], "tmm*": [{"step": "tmm* → CH2C(CH)CH2* + H*", "rev-vdW-DF2": [0.2, 0.77, 6.4, 7.6, 8.4], "r²SCAN+rVV10": [0.14, 0.75, 6.6, 7.7, 8.5], "optB88-vdW": [0.34, 0.91, 5.0, 6.4, 7.4], "RPBE": [0.33, 0.88, 5.2, 6.6, 7.6], "bonds_at_the_saddle": "C–H 1.60 Å", "log10_prefactor": 14.4}, {"step": "tmm* + O* → CH2C(CH)CH2* + OH*", "rev-vdW-DF2": [0.93, 1.88, -5.0, -1.8, 0.5], "r²SCAN+rVV10": [0.95, 1.96, -5.8, -2.5, -0.1], "optB88-vdW": [1.04, 2.02, -6.5, -3.0, -0.6], "RPBE": [0.99, 1.97, -6.0, -2.6, -0.2], "bonds_at_the_saddle": "C–H 1.50 Å, H–O 1.24 Å", "log10_prefactor": 14.8}], "C6H6*": [{"step": "C6H6* → cyclo[CCHCHCHCHCH]* + H*", "rev-vdW-DF2": [0.28, 0.84, 5.3, 6.6, 7.6], "r²SCAN+rVV10": [0.26, 0.86, 5.0, 6.4, 7.4], "optB88-vdW": [0.35, 0.9, 4.6, 6.1, 7.1], "RPBE": [0.34, 0.89, 4.7, 6.2, 7.2], "bonds_at_the_saddle": "C–H 1.66 Å", "log10_prefactor": 14.0}, {"step": "C6H6* + O* → cyclo[CCHCHCHCHCH]* + OH*", "rev-vdW-DF2": [1.02, 1.84, -5.4, -2.2, 0.1], "r²SCAN+rVV10": [1.07, 1.99, -7.0, -3.5, -1.0], "optB88-vdW": [1.05, 1.88, -5.8, -2.5, -0.2], "RPBE": [1.01, 1.84, -5.4, -2.2, 0.1], "bonds_at_the_saddle": "C–H 1.52 Å, H–O 1.19 Å", "log10_prefactor": 14.0}, {"step": "C6H6* → C6H6(g)", "values": "as above"}]}, "the_precursor_alone": {"about": "One dose and purge of the precursor on the clean face at 400 °C, in rev-vdW-DF2's simulation.", "gases_given_off_less_taken_up_per_nm2": {"H2(g)": 7.4, "Ru(C6H6)(tmm)(g)": -2.1, "C6H6(g)": 0.92}, "left_on_each_nm2": {"CCHC*": 5.3}, "one_of_its_routes": "Ru(C6H6)(tmm)(g) → Ru(s) + C6H6(g) + 4/3 CCHC* + 7/3 H2(g)", "steps": [{"step": "Ru(C6H6)(tmm)(g) → Ru(C6H6)(tmm)*", "values": "as above"}, {"step": "Ru(C6H6)(tmm)* → Ru(CH2C(CH)CH2)(C6H6)* + H*", "values": "as above"}, {"step": "Ru(CH2C(CH)CH2)(C6H6)* → Ru(C6H6)* + CH2C(CH)CH2*", "values": "as above"}, {"step": "Ru(C6H6)* → Ru* + C6H6*", "values": "as above"}, {"step": "C6H6* → C6H6(g)", "values": "as above"}, {"step": "CH2C(CH)CH2* → CH2C(C)CH2* + H*", "values": "as above"}, {"step": "CH2C(C)CH2* → CH2C(C)CH* + H*", "values": "as above"}, {"step": "CH2C(C)CH* → CH2CC* + CH*", "times": "1/3", "rev-vdW-DF2": [-0.5, 0.8, 5.6, 7.0, 8.0], "r²SCAN+rVV10": [-0.6, 0.85, 5.0, 6.5, 7.6], "optB88-vdW": [-0.48, 0.77, 5.9, 7.2, 8.2], "RPBE": [-0.49, 0.66, 7.0, 8.2, 9.0], "bonds_at_the_saddle": "C–C 1.87 Å", "log10_prefactor": 14.0}, {"step": "CH2C(C)CH* → CH2C(C)C* + H*", "times": "2/3", "values": "as above"}, {"step": "CH2C(C)C* → CH2CC* + C*", "times": "2/3", "values": "as above"}, {"step": "CH2CC* → CH2C* + C*", "rev-vdW-DF2": [-0.57, 1.02, 2.2, 4.1, 5.4], "r²SCAN+rVV10": [-0.69, 1.01, 2.3, 4.1, 5.4], "optB88-vdW": [-0.57, 1.03, 2.1, 4.0, 5.3], "RPBE": [-0.53, 1.03, 2.1, 4.0, 5.3], "bonds_at_the_saddle": "C–C 2.02 Å", "log10_prefactor": 13.1}, {"step": "CH2C* → CHC* + H*", "rev-vdW-DF2": [-0.1, 0.81, 6.2, 7.5, 8.4], "r²SCAN+rVV10": [-0.18, 0.77, 6.6, 7.8, 8.7], "optB88-vdW": [0.03, 0.94, 4.8, 6.3, 7.4], "RPBE": [0.05, 0.93, 4.9, 6.4, 7.4], "bonds_at_the_saddle": "C–H 1.48 Å", "log10_prefactor": 14.6}, {"step": "CH* + C* → CHC*", "times": "1/3", "rev-vdW-DF2": [0.3, 1.35, -1.4, 1.1, 2.9], "r²SCAN+rVV10": [0.41, 1.48, -2.8, 0.0, 1.9], "optB88-vdW": [0.32, 1.36, -1.5, 1.1, 2.8], "RPBE": [0.26, 1.31, -0.9, 1.5, 3.2], "bonds_at_the_saddle": "C–C 2.12 Å", "log10_prefactor": 13.0}, {"step": "CHC* + C* → CCHC*", "times": "4/3", "values": "as above"}, {"step": "2 H* → H2*, with no saddle by assumption", "times": "7/3", "values": "as above"}, {"step": "H2* → H2(g)", "times": "7/3", "values": "as above"}, {"step": "Ru* → Ru(s)", "values": "as above"}]}, "by_thermodynamics": {"about": "Each reactant's most favourable overall reaction by itself or with the film, whatever its rate, among the calculated solids and this network's gases, by rev-vdW-DF2's free energy at 300 °C.", "Ru(C6H6)(tmm)": {"reaction": "Ru(C6H6)(tmm)(g) → Ru(s) + 7 C(s) + 3 CH4(g)", "electronic energy, and free energy at 200, 300 and 400 °C with each gas at 1 bar, in eV": {"rev-vdW-DF2": [-5.36, -6.56, -6.78, -6.99], "r²SCAN+rVV10": [-5.51, -6.7, -6.93, -7.14], "optB88-vdW": [-5.46, -6.66, -6.89, -7.1], "RPBE": [-4.43, -5.63, -5.85, -6.06]}, "agreement": "The functionals agree on the sign at 300 °C, where they differ by up to 1.08 eV, or 16% of its mean size."}, "O2": {"reaction": "Ru(s) + O2(g) → RuO2(s)", "electronic energy, and free energy at 200, 300 and 400 °C with each gas at 1 bar, in eV": {"rev-vdW-DF2": [-3.52, -2.56, -2.37, -2.18], "r²SCAN+rVV10": [-3.73, -2.77, -2.58, -2.4], "optB88-vdW": [-3.79, -2.83, -2.64, -2.45], "RPBE": [-2.5, -1.54, -1.35, -1.16]}, "agreement": "The functionals agree on the sign at 300 °C, where they differ by up to 1.29 eV, or 58% of its mean size."}}, "decomposition_in_the_gas": {"method": "Single points in Gaussian bases in our DFT code, on PBE0-D3(BJ) structures, for the single steps that a search with the learned potential OrbMol-v2 found likeliest. Saddles have transition-state theory's rates, and bonds that break without one a ceiling, from rejoining at every collision. The rates are for 10 Pa of the vapour in 100 Pa of N2, and are forward ones alone, so less is lost where the products rejoin. Surfaces, chains and routes of several steps aren't counted, and can be far faster. Against 5 measured rates of silanes' and aluminium alkyls' eliminations at high pressure, the rates were off by a mean factor of 18.1 in ωB97M-V, 19.8 in PBE0-D3(BJ) and 86.0 in r²SCAN-D4. As free-energy barriers, in ωB97M-V, 8 differences between them of over 0.2 eV (0.68 on average) were 29% off, and 100% had the right sign. So ωB97M-V missed our pass mark (tenfold, with differences under 50% off and 85% right in sign). No transition metal's rate was checked, nor the slowing at low pressure. These rates aren't in the simulation.", "Ru(C6H6)(tmm)": {"fastest_at_400_°C": "Ru(C6H6)(tmm) → Ru(tmm) + C6H6", "doubts": ["Some of these results are doubtful; see the notes after them."], "log10 of a ceiling on the calculated channels' forward rate per second at 200, 300 and 400 °C": {"ωB97M-V": [-11.8, -6.5, -2.8], "PBE0-D3(BJ)": [-12.4, -7.0, -3.2], "r²SCAN-D4": [-13.9, -8.2, -4.2], "ωB97M(2)": [-18.7, -12.2, -7.6], "CCSD(T)": [-16.1, -10.0, -5.8]}, "notes_on_the_results": {"doubts": ["ωB97M-V's energy of Ru(C6H6)(tmm) → Ru(tmm) + C6H6 is 39 kJ/mol below CCSD(T)'s 324 (both electronic), so the main value is unsure.", "The energy of Ru(C6H6)(tmm) → Ru(tmm) + C6H6 by ωB97M(2) lies 44 kJ/mol outside the other functionals' 285 to 304 (all electronic). Either side may be wrong."]}}, "O2": {"fastest_at_400_°C": "O2 → 2 O", "log10 of a ceiling on the calculated channels' forward rate per second at 200, 300 and 400 °C": {"ωB97M-V": [-48.3, -38.7, -32.0], "PBE0-D3(BJ)": [-49.1, -39.4, -32.5], "r²SCAN-D4": [-51.4, -41.2, -34.1], "ωB97M(2)": [-47.9, -38.4, -31.7], "CCSD(T)": [-45.8, -36.6, -30.2]}}}}, "simulated_growth": {"about": "Simulated every 25 °C. Growth is the metal's atoms a nm² in the last cycle, and counts from 0.15. It's unlimited, as in chemical vapour deposition, if it's over 30 or if a dose of the precursor by itself still deposits over a quarter as much after 200 to 1,900 s of it, on the shared steps, which lack any traps or routes that this cycle's add. That deposit may then still be changing, by tenfold or more. What one reactant deposits otherwise is named at about that share, and etching is a net loss of the metal. Such rates assume an endless supply of gas. Self-limited growth needn't be saturated, since the cycle may clear the residues that stop a reactant by itself. A window is where growth is self-limited, the metal's share of the deposit is within 9 at.% of the film's, the precursor doesn't go on depositing with its residues, and no foreign solid is named. One is named only if it's favoured at the end of every dose (in unlimited growth, of the precursor's), among the elements and the incomplete set of compounds, nearly all binary, that were calculated. The face also has to hold over one atom a nm² of each of its foreign elements, even if only in whole ligands, so a solid may be favoured within a window too. Of several, the one that gains most for each of its atoms is named, though another may be more stable. All four functionals put every checked deposition from a halide, a carbonyl or RuO4 too far uphill, by about half of its enthalpy's mean size, so a lack of growth, or etching, may be false even where they agree.", "doubt": "The precursor's carbon has no sink in the model's main runs, so any that stays shuts the face, and limits the growth by assumption. A lack of deposition by the precursor alone, or a window's upper end, is therefore no sign that it's stable. In the other limit, if its carbon can also become graphite with no barrier, which may be too easy, the precursor alone first goes on depositing at 275 °C in rev-vdW-DF2. Only bare C atoms and chains become graphite, so any other fragments can jam the face, and delay that by over 100 K. RuO2 leaves as fast as its vapour pressure in the model allows at 500 °C in RPBE. That rate is an upper bound, and the pressure can be several powers of ten off, so any etching, onset or end of growth there is unsure. Up to 400 °C the film is etched as RuO4 in only some functionals (350 to 400 °C in RPBE), so that may be their error. Whether rev-vdW-DF2 has a window rests on which adsorbates are assumed to crowd each other.", "rev-vdW-DF2": {"outcomes": {"50 to 225 °C": "no growth of Ru, with solid RuO2 favoured", "250 to 650 °C": "self-limited growth"}, "°C": [100, 150, 200, 250, 300, 350, 400], "Ru in a cycle": [0, 0, 0.0067, 3.6, 4.5, 4.6, 4.4], "Ru from the precursor alone, with no sink for its carbon": [0, 0, 0, 0, 0, 0, 0], "Ru from the precursor alone, if its residues can form solids, and its carbon graphite, with no barrier": [0, 0, 0.0085, 0, 5.3, 26, 970], "still_changing_in_the_last_cycle": "200 °C", "earlier_cycles_that_did_grow_where_the_last_doesn't,_if_ten_or_more": {"200 °C": 24, "225 °C": 18}, "C left in broken ligands by its first dose": [14, 14, 14, 15, 15, 16, 16], "at_225_°C_where_the_cycles_give_no_growth": {"left_on_each_nm2": {"O*": 16, "RuO(tmm)*": 2.4}, "most_limiting_step": "Ru(C6H6)(tmm)* → Ru(CH2C(CH)CH2)(C6H6)* + H*, in the dose and purge of Ru(C6H6)(tmm). Its barrier on the bare face is 0.62 eV. Made ten times faster both ways, it raises the growth a few cycles later from 0.00093 to 0.0023, the most of 26 tried that pile up no residue. Over the last 20 of 200 more cycles the mean growth is 0.0027 with that haste, and 0.00087 without."}}, "r²SCAN+rVV10": {"outcomes": {"50 to 275 °C": "no growth of Ru, with solid RuO2 favoured", "300 to 325 °C": "self-limited growth, with solid RuO2 favoured", "350 to 650 °C": "self-limited growth"}, "°C": [100, 150, 200, 250, 300, 350, 400], "Ru in a cycle": [0, 0, 0, 0, 3.4, 4.4, 4.6], "Ru from the precursor alone, with no sink for its carbon": [0, 0, 0, 0, 0, 0, 0], "Ru from the precursor alone, if its residues can form solids, and its carbon graphite, with no barrier": [0, 0, 0, 2.9, 4.7, 5.8, 29], "earlier_cycles_that_did_grow_where_the_last_doesn't,_if_ten_or_more": {"275 °C": 21}, "C left in broken ligands by its first dose": [13, 12, 12, 14, 15, 15, 16], "at_275_°C_where_the_cycles_give_no_growth": {"left_on_each_nm2": {"O*": 16, "RuO(tmm)*": 2.4}, "most_limiting_step": "Ru(C6H6)(tmm)* → Ru(CH2C(CH)CH2)(C6H6)* + H*, in the dose and purge of Ru(C6H6)(tmm). Its barrier on the bare face is 0.66 eV. Made ten times faster both ways, it raises the growth a few cycles later from 0.0022 to 0.0059, the most of 21 tried that pile up no residue. Over the last 20 of 200 more cycles the mean growth is 0.19 with that haste, and 0.0021 without."}}, "optB88-vdW": {"outcomes": {"50 to 225 °C": "no growth of Ru, with solid RuO2 favoured", "250 to 275 °C": "self-limited growth, with solid RuO2 favoured", "300 to 650 °C": "self-limited growth"}, "°C": [100, 150, 200, 250, 300, 350, 400], "Ru in a cycle": [0, 0, 0, 3.9, 4.4, 4.5, 4.4], "Ru from the precursor alone, with no sink for its carbon": [0, 0, 0, 0, 0, 0, 0], "Ru from the precursor alone, if its residues can form solids, and its carbon graphite, with no barrier": [0, 0, 0, 0, 5.0, 80, 2200], "still_changing_in_the_last_cycle": "225 °C", "earlier_cycles_that_did_grow_where_the_last_doesn't,_if_ten_or_more": {"225 °C": 40}, "C left in broken ligands by its first dose": [15, 14, 15, 15, 15, 16, 16], "at_225_°C_where_the_cycles_give_no_growth": {"left_on_each_nm2": {"O*": 16, "RuO(tmm)*": 2.2, "RuO(C6H6)*": 0.14}, "most_limiting_step": "Ru(C6H6)(tmm)* → Ru(CH2C(CH)CH2)(C6H6)* + H*, in the dose and purge of Ru(C6H6)(tmm). Its barrier on the bare face is 0.66 eV. Made ten times faster both ways, it raises the growth a few cycles later from 0.0083 to 0.18, the most of 35 tried that pile up no residue. Over the last 20 of 200 more cycles the mean growth is 0.06 with that haste, and 0.0052 without."}}, "RPBE": {"outcomes": {"50 to 325 °C": "no growth of Ru, with solid RuO2 favoured", "350 to 650 °C": "etching"}, "°C": [100, 150, 200, 250, 300, 350, 400], "Ru in a cycle": [0, 0, 0, 0, 0, -1.0, -1.1], "Ru from the precursor alone, with no sink for its carbon": [0, 0, 0, 0, 0, 0, 0], "Ru from the precursor alone, if its residues can form solids, and its carbon graphite, with no barrier": [0, 0, 0, 0, 0, 0, 0], "C left in broken ligands by its first dose": [0, 0, 0, 0, 0.012, 0.025, 0.049], "at_325_°C_where_the_cycles_give_no_growth": {"left_on_each_nm2": {"O*": 14}}}, "rev-vdW-DF2, if every adsorbate crowds every other": {"50 to 150 °C": "no growth of Ru, with solid RuO2 favoured", "175 to 375 °C": "no growth of Ru, with solid C favoured", "400 to 500 °C": "self-limited growth, with solid C favoured", "525 °C": "no growth of Ru, with solid RuO2 favoured", "550 to 650 °C": "etching"}}, "one_simulated_cycle": {"about": "Cycle 3 of rev-vdW-DF2's simulation at 325 °C, on each nm². Only the largest amounts are given.", "doses": [{"dose": "Ru(C6H6)(tmm)", "gases_given_off_less_taken_up": {"H2(g)": 11, "Ru(C6H6)(tmm)(g)": -4.5, "C6H6(g)": 4.4, "CO2(g)": 3.5, "CO(g)": 0.63, "H2O(g)": 0.5}, "left_after_its_purge": {"O*": 7.7, "CCHC*": 2.4, "CHCCHCC*": 1.4, "C*": 0.52}}, {"dose": "O2", "gases_given_off_less_taken_up": {"O2(g)": -19, "CO2(g)": 15, "H2(g)": 2.6, "H2O(g)": 0.071}, "left_after_its_purge": {"O*": 16}}]}, "simulated_window_up_to_400_°C": {"rev-vdW-DF2": "250 to 400 °C", "r²SCAN+rVV10": "350 to 400 °C", "optB88-vdW": "300 to 400 °C", "RPBE": "none", "agreement": "The functionals disagree on whether there is one.", "rev-vdW-DF2, if every adsorbate crowds every other": "none", "what the precursor's own deposition leaves of each window if its carbon can also become graphite with no barrier": {"rev-vdW-DF2": "250 °C", "r²SCAN+rVV10": "none", "optB88-vdW": "none"}, "caveat": "Within rev-vdW-DF2's window, a long dose of the precursor by itself favours solid C. It might go on decomposing on that solid, which the model can't show, so a real window may end far lower.", "solids_within_a_cycle": "At 325 °C rev-vdW-DF2 favours solid C after Ru(C6H6)(tmm), by 0.70 eV an atom; and RuO2 after O2, by 0.66 eV an atom. The model keeps such atoms on top, for another dose to remove, so a real film may be less pure, or that solid.", "self-limited growth, without the window's other conditions": {"rev-vdW-DF2": "250 to 400 °C", "r²SCAN+rVV10": "300 to 400 °C", "optB88-vdW": "250 to 400 °C", "RPBE": "none"}}}